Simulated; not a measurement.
{"formula": "SrSb2O6", "space_group": "P-31m", "property": "lattice thermal conductivity", "of": {"temperature_K": 600}, "method": {"name": "the phonons' Boltzmann equation with three-phonon, four-phonon and isotope scattering, and wave-like tunnelling between branches, on forces from r²SCAN", "program": "The DFT code, phono3py 4.13 and FourPhonon 1.3, with our own scripts for the force constants", "known_error": "In our test of r²SCAN near 300 K on 44 crystals that are bonded in three dimensions, it lay typically 13% above single crystals' measured values and 50% above polycrystals', and one in ten was off by a factor of 2."}, "notes": ["The conductivity is a mean over directions, for the perfect lattice as it is at 0 K, whether or not that survives to this temperature.", "The force constants were fitted to the forces in 100 randomly displaced supercells, with Born charges found by perturbation theory with r²SCAN.", "The strongest bonds set the cubic forces' share, which says little of a loosely held atom.", "The carriers' medians are weighted by the heat that each mode carries, and that of the free path needn't be the product of the other two. These medians follow whichever modes still carry the heat, so more scattering can raise them.", "The carriers' speed along a direction is only its part that way, and the figures that name no direction are of the mean.", "Branches are counted from the lowest at each wavevector.", "The phonons' mesh has 1,089 wavevectors, and a listed mode's share of the heat is that of all its equivalent wavevectors together. The modes nearest Γ also stand for the longer waves that the mesh misses, so their shares, and those of the lowest frequencies, depend on the mesh.", "Tunnelling between branches is in the conductivity, and is left out of the shares of the heat and of the medians.", "The grains' walls are taken to scatter every phonon. The values by axis within one grain have the bulk crystal's tunnelling.", "Wavevectors q are in the reciprocal axes of the conventional cell.", "The values leave out spin–orbit coupling.", "The remaining notes are on the crystal's structure and ground state.", "The gap in r²SCAN is typically 20 to 30% too narrow, by our tests."], "structure": {"cell": {"a": 5.291, "c": 5.397}, "sites": [["Sr", "1a", 0, 0, 0], ["Sb", "2d", "1/3", "2/3", 0.5], ["O", "6k", 0.3771, 0, 0.2951]], "relaxed_in": "r²SCAN", "starting_structure": "a measured one from the Crystallography Open Database"}, "values": {"conductivity_W_per_m_K": 5.0, "conductivity_by_axis_W_per_m_K": {"a": 6.2, "b": 6.2, "c": 2.4}, "isotopically_pure_conductivity_W_per_m_K": 5.0, "conductivity_in_100_nm_grains_W_per_m_K": 4.0, "conductivity_by_axis_within_one_100_nm_grain_W_per_m_K": {"a": 5.0, "b": 5.0, "c": 1.9}, "frequency_below_which_heat_is_carried_in_100_nm_grains_cm-1": {"50%": 86, "90%": 303}, "percent_of_heat_by_the_lowest_three_branches_in_100_nm_grains": 67, "lattice_thermal_diffusivity_mm2_per_s": 1.9, "isochoric_heat_capacity_MJ_per_m3_K": 2.62, "heat_carriers": {"median_free_path_nm": 16, "median_speed_km_per_s": 2.7, "median_lifetime_ps": 6.0, "percent_of_heat_capacity_that_carries_half_the_heat": 2.2}, "heat_carriers_along_the_best_direction": {"median_speed_km_per_s": 2.3, "median_lifetime_ps": 6.0, "percent_of_heat_capacity_that_carries_half_the_heat": 1.4}, "heat_carriers_along_the_worst_direction": {"median_speed_km_per_s": 1.7, "median_lifetime_ps": 7.2, "percent_of_heat_capacity_that_carries_half_the_heat": 0.76}, "frequency_below_which_heat_is_carried_cm-1": {"50%": 77, "90%": 289}, "percent_of_heat_by_frequency_cm-1": {"0 to 50": 25, "50 to 100": 43, "100 to 150": 10, "150 to 200": 7, "200 to 250": 1, "250 to 300": 5, "300 to 350": 4, "over 350": 4}, "percent_of_heat_by_branch": {"1": 21, "2": 24, "3": 29, "4": 2, "5": 1, "6": 1, "7 to 27": 23}, "modes_that_carry_the_most_heat": [{"branch": 3, "at": "q = (1/11, 0, 0)", "equivalent_wavevectors": 6, "frequency_cm-1": 44, "speed_km_per_s": 6.5, "lifetime_ps": 25, "percent_of_heat": 6.8}, {"branch": 1, "at": "q = (1/11, 0, 1/9)", "equivalent_wavevectors": 12, "frequency_cm-1": 28, "speed_km_per_s": 2.9, "lifetime_ps": 33, "percent_of_heat": 3.3}, {"branch": 3, "at": "q = (1/11, 0, 1/9)", "equivalent_wavevectors": 12, "frequency_cm-1": 51, "speed_km_per_s": 5.8, "lifetime_ps": 7.5, "percent_of_heat": 2.9}, {"branch": 2, "at": "q = (1/11, 0, 1/9)", "equivalent_wavevectors": 12, "frequency_cm-1": 28, "speed_km_per_s": 3.3, "lifetime_ps": 16, "percent_of_heat": 2.1}, {"branch": 3, "at": "q = (1/11, 1/11, 0)", "equivalent_wavevectors": 6, "frequency_cm-1": 75, "speed_km_per_s": 6.3, "lifetime_ps": 9.8, "percent_of_heat": 1.9}, {"branch": 3, "at": "q = (2/11, 0, 1/9)", "equivalent_wavevectors": 12, "frequency_cm-1": 88, "speed_km_per_s": 5.7, "lifetime_ps": 6.0, "percent_of_heat": 1.8}, {"branch": 3, "at": "q = (2/11, 0, 0)", "equivalent_wavevectors": 6, "frequency_cm-1": 86, "speed_km_per_s": 6.1, "lifetime_ps": 9.7, "percent_of_heat": 1.7}, {"branch": 2, "at": "q = (1/11, 0, 0)", "equivalent_wavevectors": 6, "frequency_cm-1": 24, "speed_km_per_s": 3.6, "lifetime_ps": 16, "percent_of_heat": 1.3}], "heat_capacity_weighted_anharmonic_linewidth_percent_of_frequency": 2.2, "cubic_forces_at_classical_thermal_displacements_percent_of_harmonic": 19, "four_phonon_percent_of_heat_carrying_phonons_scattering": 10, "tunnelling_percent_of_conductivity": 6}, "ground_state": {"method": "r²SCAN", "program": "dft", "energy_above_hull_meV_per_atom": 0, "magnetic_order": "none"}, "notes_on_the_results": {"notes": ["The conductivity would be 11% higher without four-phonon scattering, and 1% higher in the relaxation-time approximation.", "Our own correction for the longest sound waves, which phono3py's mesh samples poorly, gives 8% of the conductivity.", "Tunnelling isn't calculated again for the mean values without four-phonon scattering, with one isotope of each element and in grains, but is held at 0.31 W/(m K).", "By the fitted force constants, the lowest optical mode at Γ is 127 cm⁻¹, moving the atoms mostly perpendicular to c, with 79% of its kinetic energy on Sr and 15% on Sb; and the lowest mode of the waves that double the cell, at L, is 55 cm⁻¹, moving the atoms mostly perpendicular to c, with 45% of its kinetic energy on Sr, 40% on Sb and 15% on O.", "A separate calculation of its harmonic spectrum, by frozen waves, found no imaginary mode at its own wavevectors."]}, "run_times": {"this_property": ["Drawing of randomly displaced supercells: 1 s on 4 vCPUs (AMD EPYC).", "r²SCAN single point, 102 runs: from 7 s (27 atoms, 12 k-points) to 28 s (45 atoms, 2×2×2 k-mesh) on 4 vCPUs (AMD EPYC), summing to 29 min.", "r²SCAN single point, 2 runs (45 atoms, 12 k-points): 8 to 11 s each on 16 vCPUs (AMD EPYC).", "r²SCAN DFPT permittivity and Born charges with their ground state (9 atoms, 81 k-points, further k-points of its own for the field's response): 21 s on 4 vCPUs (AMD EPYC).", "phono3py and FourPhonon, phonon Boltzmann transport with three-phonon scattering and randomly sampled four-phonon processes, after a fit of force constants to given forces (9 atoms, 1,089 three-phonon q-points): 3.9 min on 16 vCPUs (Intel Xeon).", "Together these used 3.1 vCPU-hours."]}}